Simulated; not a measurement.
{"formula": "ScCo6Ge6", "space_group": "P-62m", "property": "phonon-limited electrical resistivity", "method": {"name": "An attempt at harmonic phonons and their coupling to each spin's electrons by linear response in PBEsol, without spin–orbit coupling", "program": "dft", "known_error": "It leaves out magnons and disorder of the spins, and in our tests it gave 0.24 to 0.79 times the measured resistivities of seven magnets that are ordered at 300 K, and Fe's current a polarisation of 21%, against 77% measured in a film (arXiv:2412.20531)."}, "notes": ["It's in PBEsol since we don't run r²SCAN's linear response on magnets.", "The remaining notes are on the crystal's structure and ground state.", "r²SCAN puts the magnetic metals Cr, Fe and Co too low in energy beside many of their compounds, so one that has been made can seem unstable, most of all where that element is among its competing phases."], "caution": "The crystal's structure or ground state is in some doubt; see the notes after the results.", "values": {"resistivity_300K_microohm_cm": null}, "structure": {"cell": {"a": 5.004, "c": 7.693}, "sites": [["Sc", "1a", 0, 0, 0], ["Co", "6i", 0.4746, 0, 0.2495], ["Ge", "2c", "1/3", "2/3", 0], ["Ge", "2d", "1/3", "2/3", 0.5], ["Ge", "2e", 0, 0, 0.3407]], "relaxed_in": "r²SCAN", "starting_structure": "a calculated one from the Materials Project"}, "ground_state": {"method": "r²SCAN", "program": "dft", "energy_above_hull_meV_per_atom": 31, "magnetic_order": "antiferromagnetic"}, "notes_on_the_results": {"notes": ["No value is given. PBEsol loses its moments, so the response would be of another state than the ground state's. Either state may be the real one.", "The remaining notes are on the crystal's structure and ground state.", "The crystal's relaxation began in space group P6/mmm with 13 atoms in the primitive cell, and didn't keep that symmetry.", "DFT often gives a metal weak moments that the real one lacks, so this one's may not be real."]}, "run_times": {"this_property": ["PBEsol single point (26 atoms, 45 k-points, spin-polarised): 66 s on 4 vCPUs (Intel Xeon).", "PBEsol relaxation, 3 runs (26 atoms): from 33 s (120 k-points, 8 steps) to 96 s (280 k-points, 2 steps) on 16 vCPUs, summing to 3.6 min.", "Together these used 62 vCPU-minutes."]}}